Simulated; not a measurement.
{"formula": "Cs2RbRhCl6", "space_group": "Fm-3m", "property": "relaxed structure and formation energy", "method": {"name": "r²SCAN+rVV10", "program": "dft"}, "notes": ["A learned potential took the relaxation's first steps, and DFT finished it. No distortion of lower symmetry was looked for, except any that an order of spins or orbitals brings, so the crystal may be unstable against one.", "The hull is built from a list of measured and predicted phases of these elements, in the same method. Most of those were relaxed by a learned potential and then loosely by DFT, which in a few left the potential's cell as it was.", "In our tests the cohesive energies of 22 transition metals missed by 0.4 eV per atom on average, and a compound carries its elements' errors in proportion.", "The formation energy is relative to bcc Cs, bcc Rb, fcc Rh and Cl₂ molecules.", "Our list of phases has no other structure of this formula, so none was compared.", "In our tests on compounds of Rh, Ir, Pd, Pt or Au with oxygen or a halogen, the gap in r²SCAN+rVV10 was typically 30 to 50% narrower than HSE06's, which may itself be too wide."], "structure": {"cell": {"a": 10.718}, "sites": [["Cs", "8c", 0.25, 0.25, 0.25], ["Rb", "4a", 0, 0, 0], ["Rh", "4b", 0.5, 0.5, 0.5], ["Cl", "24e", 0.2815, 0, 0]], "relaxed_in": "r²SCAN+rVV10", "before_relaxation": {"source": "a calculated one from the Alexandria database", "space_group": "Fm-3m", "cell": {"a": 10.976}, "sites": [["Cs", "8c", 0.25, 0.25, 0.25], ["Rb", "4a", 0, 0, 0], ["Rh", "4b", 0.5, 0.5, 0.5], ["Cl", "24e", 0.284, 0, 0]]}}, "values": {"formation_energy_eV_per_atom": -1.809, "energy_above_hull_meV_per_atom": 12, "cohesive_energy_eV_per_atom": 3.42, "band_gap_eV": 2.17, "gap_is_direct": true, "least_direct_gap_eV": 2.17, "density_g_per_cm3": 3.6, "volume_Å3_per_atom": 30.78, "magnetic_order": "none", "dimensions_of_bonding": 3, "is_polar": false, "nearest_neighbours_Å": {"Rh–Cl": 2.34, "Rb–Cl": 3.02, "Cs–Cl": 3.8}, "neighbours": {"Cs": "12 Cl at 3.80 Å [CsCl₁₂ cuboctahedron]", "Rb": "6 Cl at 3.02 Å [RbCl₆ octahedron]", "Rh": "6 Cl at 2.34 Å [RhCl₆ octahedron]", "Cl": "1 Rh at 2.34 Å, 1 Rb at 3.02 Å and 4 Cs at 3.80 Å"}, "lowest_mixture_of_other_formulas": [{"formula": "Cs3Rh2Cl9", "space_group": "P6_3/mmc", "share_of_atoms": 0.7, "formation_energy_eV_per_atom": -1.616, "structure_is_from": "Alexandria"}, {"formula": "RbCl", "space_group": "Pm-3m", "share_of_atoms": 0.2, "formation_energy_eV_per_atom": -2.282, "structure_is_from": "the Materials Project"}, {"formula": "CsCl", "space_group": "Pm-3m", "share_of_atoms": 0.1, "formation_energy_eV_per_atom": -2.341, "structure_is_from": "the Materials Project"}], "energy_above_that_mixture_meV_per_atom": 12}, "notes_on_the_results": {"notes": ["The RbCl in the mixture lies 5 meV per atom below its usual form, which is in space group Fm-3m (COD 9009736).", "No moments survive from a start with parallel spins.", "The band gap is direct, at X."], "on_the_method": {"known_error": "On compounds with a large volume per atom in our tests, it missed measured formation enthalpies by 0.06 eV per atom and volumes by 1.7% on average. Its competing phases and elements may have used any of our builds. Put on one zero, their energies agreed within 0.13 meV per atom in nine of ten, but about one magnetic run in fifty ended in another state."}}, "run_times": {"relaxation_and_ground_state": ["The learned potential PET-MAD, first guess at the structure, which DFT may not use (10 atoms): 11 s on 4 vCPUs (Intel Xeon).", "r²SCAN+rVV10 single point, 2 runs (10 atoms): 10 s (3×3×3 k-mesh, spin-polarised) and 11 s (5×5×5 k-mesh) on 4 vCPUs (Intel Xeon).", "r²SCAN+rVV10 relaxation (10 atoms, 3×3×3 k-mesh, 5 steps): 18 s on 4 vCPUs (Intel Xeon).", "r²SCAN+rVV10 single point with band energies, 2 runs (10 atoms, 3×3×3 k-mesh): 7 s (bands at 3 k-points) and 13 s (bands at 22 k-points) on 4 vCPUs (Intel Xeon).", "Together these used 4.7 vCPU-minutes."]}}